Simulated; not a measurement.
{"formula": "CuMg2F6", "space_group": "Cmce", "property": "relaxed structure and formation energy", "method": {"name": "r²SCAN+U (U = 3 eV on Cu)", "program": "dft", "known_error": "On oxides, oxysalts and halides of mono- and divalent Cu in our tests, each left out of the fit of its elements' energies, it missed measured formation enthalpies by 0.02 eV per atom on average. Its competing phases and elements may have used any of our builds. Put on one zero, their energies agreed within 0.13 meV per atom in nine of ten, but about one magnetic run in fifty ended in another state."}, "notes": ["A learned potential took the relaxation's first steps, and DFT finished it. No distortion of lower symmetry was looked for, except any that an order of spins or orbitals brings, so the crystal may be unstable against one.", "The hull is built from a list of measured and predicted phases of these elements, in the same method. Most of those were relaxed by a learned potential and then loosely by DFT, which in a few left the potential's cell as it was.", "The energies of the metals with a U, and of O₂, F₂ and Cl₂, each have a shift that is fitted to measured formation enthalpies.", "A label such as F1 counts that element's sites, in the structure's order.", "The formation energy is relative to Cu's fitted energy, hcp Mg and F₂'s fitted energy.", "In our tests on five chlorides and bromides, the gap in r²SCAN with a U was up to 1.5 eV too narrow. We have tested no fluoride, whose gap may be several eV too narrow.", "r²SCAN+U can choose the wrong magnetic order, or give one to a crystal that really has none."], "caution": "Some of these results are doubtful; see the notes after them.", "structure": {"cell": {"a": 14.865, "b": 5.263, "c": 4.889}, "sites": [["Cu", "4a", 0, 0, 0], ["Mg", "8d", 0.3333, 0, 0], ["F", "8e", 0.25, 0.1635, 0.25], ["F", "16g", 0.0887, 0.1618, 0.7793]], "relaxed_in": "r²SCAN+U (U = 3 eV on Cu)", "before_relaxation": {"source": "a guess, made by putting other elements into another crystal's structure, and relaxing or resizing it with learned potentials", "space_group": "Cmce", "cell": {"a": 14.745, "b": 5.283, "c": 4.909}, "sites": [["Cu", "4a", 0, 0, 0], ["Mg", "8d", 0.3337, 0, 0], ["F", "8e", 0.25, 0.1674, 0.25], ["F", "16g", 0.089, 0.1623, 0.7831]]}}, "values": {"formation_energy_eV_per_atom": -3.107, "energy_above_hull_meV_per_atom": 85, "band_gap_eV": 3.65, "gap_is_direct": false, "least_direct_gap_eV": 3.68, "density_g_per_cm3": 3.93, "volume_Å3_per_atom": 10.62, "magnetic_order": "ferromagnetic", "kind_of_order_is_decided_in_this_method": false, "net_moment_μB_per_formula_unit": 1.0, "dimensions_of_bonding": 3, "is_polar": false, "nearest_neighbours_Å": {"Cu–F": 1.9, "Mg–F": 1.94}, "neighbours": {"Cu": "8 F (4 at 1.90 and 4 at 2.60 Å) [CuF₄ square]", "Mg": "8 F (4 at 1.94 to 1.98 and 4 at 2.38 to 2.48 Å)", "F1": "4 Mg (2 at 1.94 and 2 at 2.48 Å, the nearest two 127° apart)", "F2": "2 Cu at 1.90 and 2.60 Å and 2 Mg at 1.98 and 2.38 Å"}, "shortest_distances_of_other_pairs_Å": {"Mg–Mg": 3.48, "Cu–Mg": 3.48, "Cu–Cu": 3.59}, "lowest_mixture_of_other_formulas": [{"formula": "MgF2", "space_group": "P4_2/mnm", "share_of_atoms": 0.667, "formation_energy_eV_per_atom": -3.849, "structure_is_from": "the Materials Project"}, {"formula": "CuF2", "space_group": "P2_1/c", "share_of_atoms": 0.333, "formation_energy_eV_per_atom": -1.878, "structure_is_from": "the Materials Project"}], "energy_above_that_mixture_meV_per_atom": 85}, "notes_on_the_results": {"notes": ["The lowest orders that were compared lie within 1 meV per magnetic atom of each other, so in this method the crystal would order only below about 10 K, if at all, unless other pairs of spins couple more strongly.", "Through its 8 F, Cu shares edges with 4 Cu and 8 Mg. Through its 8 F, Mg shares edges with 4 Cu and 8 Mg.", "The strongest bonds, judged by their lengths, form a three-dimensional network, which would be layers without the Mg–F bonds of 2.38 Å or more.", "Another structure of this formula, one from Alexandria in space group P4_2/mnm, lies 69 meV per atom below the crystal. That structure has a formation energy of −3.176 eV per atom and 10.9 Å³ per atom, and is listed with 18 atoms in its primitive cell. On its own mesh of k-points, that structure's gap is 2.8 eV in r²SCAN+U (a full calculation may find another magnetic order, and a gap that differs by about 1 eV).", "The relaxed crystal is itself among the listed phases, one built by analogy with a form of Sr₂CuF₆.", "The magnetic order is undecided, since the lowest states are too close to rank with confidence.", "The gap depends on the order: in r²SCAN+U and on the same k-points, another state, with opposed spins and no net moment, has a gap that is 0.12 eV wider.", "Occupations of the d shells' natural orbitals, out of 1 for each spin, with U = 3 eV on Cu: Cu, majority 1.00 × 2, 0.99 × 3 and minority 1.00 × 2, 0.99 × 2, 0.22.", "The electrons with a U may settle in several states, and this is the lowest that a search found in this cell.", "The band gap runs from the top of the valence bands at Γ in the majority spin to the bottom of the conduction bands at the zone-boundary point k = (1, 0, 0.5) in the other. The least direct gap within one spin lies at Γ. Here k is in the reciprocal axes of the conventional cell."]}, "run_times": {"relaxation_and_ground_state": ["The learned potential PET-MAD, first guess at the structure, which DFT may not use (18 atoms): 13 s on 4 vCPUs (AMD EPYC).", "r²SCAN+U single point, 11 runs (18 atoms): from 8 s (75 k-points, light settings) to 19 s (75 k-points, spin-polarised, light settings) on 4 vCPUs (AMD EPYC), summing to 2.6 min.", "r²SCAN+U single point, 7 runs (spin-polarised): from 9 s to 16 s (both of those: 18 atoms, 192 k-points) on 16 vCPUs (AMD EPYC), summing to 95 s.", "r²SCAN+U search for the lowest filling of the orbitals, 2 runs (18 atoms, 15 k-points, spin-polarised, light settings): 11 to 42 s each on 4 vCPUs (AMD EPYC).", "r²SCAN+U relaxation (18 atoms, 75 k-points, spin-polarised, 6 steps): 15 s on 16 vCPUs (AMD EPYC).", "r²SCAN+U single point with band energies, 2 runs (18 atoms, 192 k-points, spin-polarised): 11 s (bands at 26 k-points) and 17 s (bands at 83 k-points) on 16 vCPUs.", "Together these used 52 vCPU-minutes."]}}